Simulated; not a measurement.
{"formula": "Zn3(TeO3)2Cl2", "space_group": "C2/m", "property": "Bader charges", "method": {"name": "r²SCAN+rVV10, with Bader's analysis of the density", "program": "our DFT code", "known_error": "In our tests on over 100 crystals, our DFT code's and VASP's mean charges of an element differed by 0.01 e in the median, and by about 0.3 e at most, in perchlorates, where our DFT code's match a calculation with all the electrons."}, "notes": ["A Bader charge is not an oxidation state: in a salt it's usually smaller, and in an alloy it also counts how the atoms share the space.", "Our own script averages the atoms' charges, and gives any maximum of the density on a bond between two like atoms of a non-metal or metalloid to those atoms.", "The values leave out spin–orbit coupling.", "The remaining notes are on the crystal's structure and ground state.", "The gap in r²SCAN+rVV10 is typically 20 to 30% too narrow, by our tests."], "values": {"mean_charges_e": {"Zn": 1.38, "Te": 2.32, "Cl": -0.71, "O": -1.22}, "mean_basin_volumes_Å3": {"Zn": 10.6, "Te": 20.7, "Cl": 31.8, "O": 14.0}}, "structure": {"cell": {"a": 9.338, "b": 6.47, "c": 7.762, "beta": 109.85}, "sites": [["Zn", "2a", 0, 0, 0], ["Zn", "4i", 0.4249, 0, 0.1499], ["Te", "4i", 0.1575, 0, 0.7232], ["Cl", "4i", 0.2764, 0, 0.3455], ["O", "4i", 0.3614, 0, 0.8679], ["O", "8j", 0.0835, 0.1933, 0.8552]], "relaxed_in": "r²SCAN+rVV10", "starting_structure": "a calculated one from the Open Quantum Materials Database"}, "ground_state": {"method": "r²SCAN+rVV10", "program": "our DFT code", "energy_above_hull_meV_per_atom": 46, "magnetic_order": "none"}, "run_times": {"this_property": ["Our DFT code, r²SCAN+rVV10 single point with Bader charges (13 atoms, 192 k-points): 12 s on 16 vCPUs (Intel Xeon)."]}}